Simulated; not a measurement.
{"formula": "Hf3PdAl3", "space_group": "Cmcm", "property": "relaxed structure and formation energy", "method": {"name": "r²SCAN", "program": "dft", "known_error": "On alloys and other crystals with few anions or none in our tests, it missed measured formation enthalpies by 0.05 eV per atom and volumes by 1.5% on average. Its competing phases and elements may have used any of our builds. Put on one zero, their energies agreed within 0.13 meV per atom in nine of ten, but about one magnetic run in fifty ended in another state."}, "notes": ["A learned potential took the relaxation's first steps, and DFT finished it. No distortion of lower symmetry was looked for, except any that an order of spins or orbitals brings, so the crystal may be unstable against one.", "The values with spin–orbit coupling rest on a further run, with no atom moved. All the others leave it out.", "The hull is built from a list of measured and predicted phases of these elements, in the same method. Most of those were relaxed by a learned potential and then loosely by DFT, which in a few left the potential's cell as it was.", "In our tests the cohesive energies of 22 transition metals missed by 0.4 eV per atom on average, and a compound carries its elements' errors in proportion.", "The states at the Fermi level are averaged over about 0.1 eV.", "A label such as Hf1 counts that element's sites, in the structure's order.", "The formation energy is relative to hcp Hf, fcc Pd (ferromagnetic in r²SCAN, unlike the real metal; the moments lower that metal by about 10 meV per Pd atom) and fcc Al.", "Our list of phases has no other structure of this formula, so none was compared."], "values": {"formation_energy_eV_per_atom": -0.526, "energy_above_hull_meV_per_atom": 84, "cohesive_energy_eV_per_atom": 5.38, "band_gap_eV": 0.0, "states_at_fermi_level_per_eV_per_atom": 0.49, "unenhanced_sommerfeld_coefficient_mJ_per_K2_per_mol_of_atoms": 1.15, "density_g_per_cm3": 9.41, "volume_Å3_per_atom": 18.22, "magnetic_order": "none", "formation_energy_with_spin_orbit_eV_per_atom": -0.526, "band_gap_with_spin_orbit_eV": 0.0, "states_at_fermi_level_with_spin_orbit_per_eV_per_atom": 0.49, "dimensions_of_bonding": 3, "is_polar": false, "nearest_neighbours_Å": {"Pd–Al": 2.43, "Al–Al": 2.54, "Hf–Al": 2.82}, "neighbours": {"Hf1": "7 Al (1 at 2.82, 4 at 2.87 and 2 at 3.05 Å) and 6 Hf (2 at 3.38 and 4 at 3.41 Å)", "Hf2": "6 Al at 2.88 to 3.03 Å, 2 Pd at 2.98 Å and 6 Hf (2 at 3.36, 2 at 3.38 and 2 at 3.41 Å)", "Pd": "4 Al at 2.43 Å and 4 Hf at 2.98 Å", "Al1": "2 Al at 2.54 Å (109° apart) and 7 Hf (1 at 2.82, 4 at 2.91 and 2 at 3.05 Å)", "Al2": "2 Pd at 2.43 Å, 1 Al at 2.54 Å and 6 Hf at 2.87 to 3.03 Å"}, "shortest_distances_of_other_pairs_Å": {"Pd–Pd": 3.38}, "lowest_mixture_of_other_formulas": [{"formula": "Hf4Al3", "space_group": "P6/mmm", "share_of_atoms": 0.4, "formation_energy_eV_per_atom": -0.446, "structure_is_from": "the Materials Project"}, {"formula": "Hf2PdAl3", "space_group": "P6_3/mmc", "share_of_atoms": 0.343, "formation_energy_eV_per_atom": -0.683, "structure_is_from": "the Materials Project"}, {"formula": "HfPdAl", "space_group": "P-62c", "share_of_atoms": 0.257, "formation_energy_eV_per_atom": -0.77, "structure_is_by_analogy": true}], "energy_above_that_mixture_meV_per_atom": 84}, "structure": {"cell": {"a": 3.378, "b": 10.717, "c": 14.089}, "sites": [["Hf", "4c", 0, 0.0091, 0.25], ["Hf", "8f", 0, 0.307, 0.5935], ["Pd", "4a", 0, 0, 0], ["Al", "4c", 0, 0.2725, 0.25], ["Al", "8f", 0, 0.4107, 0.1037]], "relaxed_in": "r²SCAN", "before_relaxation": {"source": "a calculated one from the Alexandria database", "space_group": "Cmcm", "cell": {"a": 3.398, "b": 10.763, "c": 14.146}, "sites": [["Hf", "4c", 0, 0.0093, 0.25], ["Hf", "8f", 0, 0.3072, 0.5931], ["Pd", "4a", 0, 0, 0], ["Al", "4c", 0, 0.2713, 0.25], ["Al", "8f", 0, 0.4102, 0.1043]]}}, "notes_on_the_results": {"notes": ["No lower state came from starting with parallel or opposed spins."]}, "run_times": {"relaxation_and_ground_state": ["The learned potential PET-MAD, first guess at the structure, which DFT may not use (14 atoms): 11 s on 4 vCPUs (AMD EPYC).", "r²SCAN single point, 3 runs (14 atoms): from 26 s (160 k-points, light settings) to 36 s (40 k-points, spin-polarised) on 4 vCPUs (Intel Xeon), summing to 93 s.", "r²SCAN single point, 9 runs: from 13 s (14 atoms, 225 k-points, spin-polarised, light settings) to 47 s (28 atoms, 80 k-points, spin-polarised, light settings) on 16 vCPUs (Intel Xeon), summing to 3.9 min.", "r²SCAN relaxation (14 atoms, 225 k-points, 5 steps): 23 s on 16 vCPUs (Intel Xeon).", "r²SCAN single point with band energies (14 atoms, 192 k-points, bands at 188 k-points): 37 s on 16 vCPUs (Intel Xeon).", "r²SCAN single point with density of states (14 atoms, 96 k-points, 768-point k-mesh for the density of states): 26 s on 16 vCPUs (Intel Xeon).", "r²SCAN+SOC single point with density of states (14 atoms, 96 k-points, 768-point k-mesh for the density of states): 63 s on 16 vCPUs (Intel Xeon).", "Together these used 1.8 vCPU-hours."]}}